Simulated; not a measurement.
{"material": "amorphous Si₈₁Sr₁₉ oxynitride with 38% N", "nominal_atomic_percent": {"N": 22.93, "O": 37.41, "Si": 32.13, "Sr": 7.54}, "how_its_cells_were_made": "The learned potential PET-MAD-S 1.6 cooled 6 melts of about 98 atoms (starting temperature 3800 to 4400 K) at 83 to 97 K/ps, with its pressure corrected to DFT's, to 45% of their starting temperature, and then to 300 K in a few ps. VASP, in r²SCAN+rVV10 without spin, then relaxed each glass's atoms and volume at 0 K. Springs kept the hot anions from pairing. So fast a quench leaves more disorder than a real glass has, and the composition may really crystallise or unmix.", "cells": 6, "density": {"method": "The volume that VASP's r²SCAN+rVV10 gave after the learned potential's quench.", "known_error": "It was 4% from the measured density (root mean square) in 45 oxide glasses and dense films.", "g_per_cm3": 3.08}, "thermal_conductivity": {"method": "Calculated by the harmonic theory of Allen and Feldman, in r²SCAN+rVV10 without spin, by our plane-wave PAW DFT code. That relaxed each cell's atoms again at its volume, to 0.003 eV/Å, and found its force constants by perturbation theory, at 500 eV and Γ. They were interpolated to 4×4×4 wavevectors, with the long-ranged forces of the Born charges. A mode's diffusivity sums its couplings to the others by the heat flux, and we gave that sum's delta function a Gaussian's standard deviation of 1.5 to 1.6 meV, which is four spacings of the lower half of the modes. The modes have Bose–Einstein statistics, and the structure is frozen at every temperature. Anharmonicity, the long free paths of sound waves, any electrons' heat and a film's interfaces are left out.", "known_error": "It usually reads low, and it failed its check on films. For about 55 bulk oxide glasses at room temperature, it gave a median 0.8 of the measured value, and 0.65 to 1.1 for eight in ten. About a quarter of those were measured as diffusivities, which we multiplied by our own heat capacities. For 19 oxide and nitride films the median was 0.8 too, but that range was 0.5 to 1.6, and it predicted the changes between one laboratory's films no better than assuming none. In–Zn and In–Ga–Zn oxides read 0.45 to 0.75, and no oxide of Hf or Zr could be checked. Other temperatures are nearly unchecked, and the cold values can be much lower still, as Si₃N₄'s was at 100 K.", "numerical_tests": "In tests on three to fourteen oxide cells each, other k-points, a higher cutoff or HSE06 moved the value at 300 K by under 2%. Twice the atoms moved Al₂O₃'s by 2%, and SiO₂'s by −1 ± 8%. VASP's force constants, with our own sum, agreed within 3% in two cells.", "at_300_k_w_per_m_k": 0.849, "its_standard_error_over_the_cells": 0.02, "by_cell_at_300_k_w_per_m_k": {"1": 0.888, "2": 0.782, "3": 0.892, "4": 0.78, "5": 0.904, "6": 0.847}, "thermal_diffusivity_at_300_k_mm2_per_s": 0.448, "by_temperature_w_per_m_k": {"100 K": 0.382, "150 K": 0.556, "200 K": 0.683, "250 K": 0.777, "300 K": 0.849, "400 K": 0.947, "500 K": 1.01, "600 K": 1.05}}, "minimum_thermal_conductivity": {"method": "Cahill and Pohl's formula, for comparison, with the speeds of sound from Voigt's averages of VASP's r²SCAN+rVV10 elastic constants. For those a learned potential proposed how the ions follow a strain.", "known_error": "For about 75 oxides and nitrides, the value at 300 K was a median 1.0 times the measured one, and 0.7 to 1.6 for eight in ten. Such cells' Young's moduli average about a fifth under the measured ones, so the speeds are probably a tenth low.", "longitudinal_and_transverse_speeds_km_per_s": [6.57, 3.75], "at_300_k_w_per_m_k": 1.2, "at_high_temperature_w_per_m_k": 1.4}, "thermodynamics": {"method": "Our harmonic sums over the same r²SCAN+rVV10 modes of our DFT code, at constant volume.", "known_error": "They weren't checked against measurements. They leave out anharmonicity, expansion, the glass transition and the configurational entropy.", "heat_capacity_j_per_g_k": {"100 K": 0.218, "150 K": 0.342, "200 K": 0.449, "250 K": 0.539, "300 K": 0.615, "400 K": 0.728, "500 K": 0.803, "600 K": 0.853}, "vibrational_entropy_at_300_k_j_per_k_and_mole_of_atoms": 14.5, "zero_point_energy_mev_per_atom": 98.9}, "vibrations": {"method": "Our sums over the same harmonic r²SCAN+rVV10 modes and Allen–Feldman diffusivities of our DFT code, with the cells pooled. A participation ratio is 1 where all atoms share a mode's energy equally.", "known_error": "They weren't checked against measurements. In four cells of various glasses, VASP's wavenumbers agreed within about 5 cm⁻¹ (root mean square). So small a cell describes the lowest band poorly, and overstates a localised mode's participation ratio.", "columns": ["per cent of the modes", "their mean diffusivity in mm²/s", "per cent of the conductivity at 300 K", "their mean participation ratio at Γ", "per cent of the infrared intensity at Γ, by the Born charges of every cell"], "by_wavenumber_per_cm": {"0 to 100": [6.1, 0.663, 14.6, 0.13, 0.6], "100 to 200": [12.3, 0.571, 24.5, 0.33, 1.8], "200 to 300": [11.8, 0.529, 20.3, 0.46, 1.5], "300 to 400": [12.7, 0.463, 17.0, 0.46, 3.8], "400 to 500": [11.7, 0.373, 11.1, 0.45, 7.9], "500 to 600": [6.5, 0.27, 3.8, 0.38, 4.8], "600 to 700": [6.5, 0.26, 2.9, 0.31, 4.7], "700 to 800": [7.7, 0.22, 2.3, 0.28, 11.0], "800 to 900": [6.2, 0.156, 1.0, 0.19, 15.2], "900 to 1000": [6.9, 0.191, 1.1, 0.17, 23.3], "1000 to 1100": [6.4, 0.23, 0.9, 0.17, 13.9], "1100 to 1200": [4.1, 0.218, 0.4, 0.1, 8.3], "1200 to 1300": [1.0, 0.089, 0.0, 0.03, 2.3], "1300 to 1400": [0.1, 0.036, 0.0, 0.02, 0.2], "1400 to 1500": [0.1, 0.028, 0.0, 0.02, 0.5]}}, "dielectric_response": {"method": "Perturbation theory in r²SCAN+rVV10 by our DFT code, on a shifted 2×2×2 mesh, with the ions' part from the harmonic modes at Γ. One soft mode can dominate that part in a cell, so these are medians over every cell.", "known_error": "These weren't themselves checked against measurements. In 356 oxide cells both constants were a median 2% above those of a method in VASP, whose static constant erred by about 25% against measured oxides. That one was 1.6 to 1.8 times too high for five of nine films with much La or Zr, and only 0.4 to 0.6 of the four highest measured constants, those of Nb₂O₅, SrTa₂O₆, LaLuO₃ and a bismuth borate.", "electronic_dielectric_constant": 3.01, "static_dielectric_constant": 7.81, "mean_born_charges_e": {"N": -2.17, "O": -1.87, "Si": 3.15, "Sr": 2.48}}, "run_times": ["r²SCAN+rVV10 relaxation, perturbation theory with a field and Allen–Feldman sums in our DFT code, 6 runs (96 to 103 atoms): 333 to 466 s each on 16 vCPUs (AMD EPYC)."]}